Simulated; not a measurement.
{"formula": "Zr3PdAu2Al3", "space_group": "P-62m", "property": "optical response and colour of a metal", "method": {"name": "r²SCAN", "program": "dft", "known_error": "In our tests on 21 metals, its reflectance near 633 nm missed the measured one by 4 percentage points in the median, but by 19 to 28 in copper, TiN and AuAl₂, and in an earlier test by 38 in VN."}, "notes": ["The spectrum is that of independent particles, without local fields or spin–orbit coupling. The free electrons' damping isn't calculated, but taken as 0.1 eV. The transitions between bands are smeared by 0.1 eV, and their lifetimes, which would smooth peaks and dips, are left out.", "A reflectance is a flat surface's at normal incidence, and the colour is that of its mirror reflection in daylight. They and ε are means over polarisations. The film is free-standing and has that mean ε, and the sunlight is AM1.5G. The sphere is far smaller than the wavelength, and a value for a range is a mean over photon energy. The dip is the lowest clear local minimum from 390 to 750 nm, and its place is only rough.", "r²SCAN puts the filled d bands of Au too high, so any transitions from them begin too low, in a true metal by some tenths of an eV.", "The lowest plasmon is taken as the first energy at which ε₁ rises through zero with an ε₂ under 2, or under 5 if that zero is sharp. The strongest peak of energy loss can lie far higher. Over 8 eV ε₁ often grazes zero, so the plasmon can be many eV wide, and another zero could have counted. Its energy hasn't been tested against measurement."], "structure": {"cell": {"a": 6.773, "c": 4.128}, "sites": [["Zr", "3f", 0.4145, 0, 0], ["Pd", "1a", 0, 0, 0], ["Au", "2d", "1/3", "2/3", 0.5], ["Al", "3g", 0.7572, 0, 0.5]], "relaxed_in": "r²SCAN", "starting_structure": "a calculated one from the Alexandria database"}, "values": {"unscreened_plasma_energy_of_free_electrons_eV": 2.58, "least_unscreened_plasma_energy_over_polarisations_eV": 2.13, "polarisation_of_plasmon_and_onset": "along c", "lowest_plasmon_eV": 15.3, "interband_onset_eV": null, "reflectance_percent": {"450 nm": 56, "550 nm": 50, "633 nm": 52, "650 nm": 52}, "permittivity_at_633_nm": {"ε1": 3.3, "ε2": 21}, "dip_in_reflectance": {"wavelength_nm": 550, "reflectance_percent": 50}, "interband_ε2": {"0.5 eV": 25, "0.75 eV": 36, "1 eV": 37, "1.25 eV": 39, "1.5 eV": 26, "2 eV": 21, "3 eV": 12, "5 eV": 11}, "colour_CIELAB": {"L*": 77, "a*": 1, "b*": -3, "C*": 3}, "sunlight_absorbed_by_an_opaque_piece_percent": 45, "daylight_through_a_10_nm_film_percent": 22, "width_of_hyperbolic_range_eV": 0.0, "absorption_of_a_small_sphere_in_water_um2_per_um3": {"400 to 700 nm": 14, "700 to 1350 nm": 4.5}, "mean_interband_ε2_from_800_to_2500_nm": 35}, "ground_state": {"method": "r²SCAN", "program": "dft", "energy_above_hull_meV_per_atom": 0, "magnetic_order": "none"}, "notes_on_the_results": {"notes": ["The free electrons' plasma energy is 2.58 eV (2.1 across c and 3.3 along c). The plasmon is given for light polarised along c, where the crystal conducts best. That polarisation's ε₁ first rises through zero at 0.43 eV, but with an ε₂ of 36 that is too damped to count as a plasmon. The lowest zero that is sharp, or has little loss, is the plasmon at 15.30 eV.", "Up to 8 eV, the mean ε₂ of the transitions between bands has local peaks of 37 at 1.2 eV, 11 at 5.1 eV and 9.0 at 6.6 eV. For light polarised along c, the ε₂ of the transitions between bands is already over 1 at 0.3 eV, the lowest energy that is looked at, so no onset is given. A clear window, in which it stays under 1 just above the plasmon, is looked for only where the plasmon lies under 5 eV.", "At 633 nm, depending on the polarisation, it reflects 55% across c and 46% along c, a contrast of 9 points.", "Between 0.5 and 5 eV, a small sphere of it in water absorbs with its most prominent peak at 3.84 eV, where its cross-section for each volume is 47 μm² per μm³ and ε is −1.5 + 6.8i for the polarisation that absorbs most. The sphere's plasmon needs ε₁ near −3.5 and a small ε₂.", "From 2.49 eV to 3.26 eV, ε₁ is negative for one polarisation and positive for another, and that is the widest of several such stretches. But to count as hyperbolic it has to be larger in size than ε₂ in both, and no such range is 0.05 eV wide. Within that stretch it comes nearest at 3.10 eV, where ε is −2.7 + 11i across c and 2.7 + 11i along c."]}, "run_times": {"this_property": ["r²SCAN single point with independent-particle optics (9 atoms, 539 k-points, 69 empty bands, k·p interpolation between the k-points): 13 min on 4 vCPUs (AMD EPYC)."]}}